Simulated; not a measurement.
{"formula": "Pr2O2Te", "space_group": "I4/mmm", "property": "point defect", "of": {"defect": "Te vacancy"}, "method": {"name": "DD-RSH-CAM supercell at one k-point, with the atoms held where r²SCAN left them after a search in PBEsol, and corrected for its size", "program": "VASP 6.6.1, with our DFT code for the band gap and the permittivities, and pydefect 0.10.1 for the correction", "known_error": "Seven anion vacancies' levels were 0.2 eV from measured ones on average."}, "notes": ["Charges from +2 to 0 were calculated, in a supercell of 60 atoms whose images lie 11.6 Å apart. There, at one mean-value k-point, away from Γ, VASP relaxed six defect structures with PBEsol, and then, with r²SCAN, the best at each charge that the defect held. A relaxation stops, often at its first step in the second functional, once it is predicted to gain under 4 meV more in the first or 8 meV in the second, and that gain is counted. One that runs out of steps may have up to 50 meV left. The size correction (after Kumagai and Oba) uses a static permittivity of 14 to 23 by axis.", "VASP then ran DD-RSH-CAM on three of the defect's structures and on the perfect cell, with the atoms held. Those are the states that were stable in r²SCAN or might become so, and the hybrid hasn't tested any other charge. The valence-band top is the perfect cell's highest level, moved by r²SCAN's step from its k-point to the true top, and the gap of 2.7 eV is DD-RSH-CAM's by our DFT code. These values leave out spin–orbit coupling, which narrows the ground state's gap by 0.12 eV. The 4f electrons of Pr are held in the core, so any band edge, level or trapping that they would bring is left out. DD-RSH-CAM's share of exact exchange falls from 100% at short range to 16% at long range, which is the inverse of the crystal's electronic permittivity, and is half way between at 0.4 Å.", "In our tests on nine oxides of Zn, Cd or main-group metals, DD-RSH-CAM's gap was always wider than the measured one, by 0.7 eV on average. So this gap may be too wide, and levels may lie nearer one edge or both than is given.", "The remaining notes are on the crystal's structure and ground state.", "Pr is calculated as trivalent, with its 4f electrons held in the core, so their moment and levels are left out. Its PAW file is pslibrary's, regenerated with an added f projector that was set by agreement with VASP.", "Pr's filled 4f level can really lie above the anions' bands, and narrow the gap greatly.", "The gap in r²SCAN is usually too narrow, unless a real 4f level lies inside it.", "With spin–orbit coupling a gap in r²SCAN is usually too narrow, so it needn't be nearer the real one than the gap without.", "The ground state's values with spin–orbit coupling are our DFT code's without it, plus the changes that VASP finds in r²SCAN, since our DFT code can't add it with our PAW files that hold 4f electrons in the core."], "caution": "Some of these results are doubtful; see the notes after them.", "structure": {"cell": {"a": 4.097, "c": 13.063}, "sites": [["Pr", "4e", 0, 0, 0.3406], ["O", "4d", 0, 0.5, 0.25], ["Te", "2a", 0, 0, 0]], "relaxed_in": "r²SCAN", "starting_structure": "a measured one from the Crystallography Open Database"}, "values": {"host_band_gap_eV": 2.67, "stable_charges": [2, 1, 0], "further_charges_may_be_stable": true, "transition_levels": [{"charges": "+2/+1", "above_valence_band_eV": 2.18, "below_conduction_band_eV": 0.49}, {"charges": "+1/0", "above_valence_band_eV": 2.46, "below_conduction_band_eV": 0.21}]}, "ground_state": {"method": "r²SCAN", "program": "our DFT code", "energy_above_hull_meV_per_atom": 0, "magnetic_order_without_4f_moments": "none"}, "notes_on_the_results": {"notes": ["As the Fermi level rises through the gap, the defect's charge goes from +2 to +1, then 0. (+2/+1) lies 2.18 eV above the valence-band top and 0.49 eV below the conduction-band bottom. (+1/0) lies 2.46 eV above the valence-band top and 0.21 eV below the conduction-band bottom. No negative state was found to be stable in the gap.", "Counting from the valence-band top, the study from r²SCAN's energies, in HSE06's gap of 2.4 eV, has (+2/+1) at 1.65 eV; (+1/0) at 2.11 eV. That puts (+2/+1) 0.71 eV and (+1/0) 0.26 eV below HSE06's conduction-band bottom.", "At a charge of +2, its 8 nearest Pr (at first 3.57 Å away) move about 0.1 Å outwards, its 8 nearest O (at first 3.86 Å away) move by under 0.05 Å on average, and its 4 nearest Te (at first 4.10 Å away) move about 0.35 Å inwards. At a charge of +1, with one unpaired electron, its 8 nearest Pr (at first 3.57 Å away) move about 0.05 Å outwards, its 8 nearest O (at first 3.86 Å away) move by under 0.05 Å on average, and its 4 nearest Te (at first 4.10 Å away) move about 0.2 Å inwards. At a charge of 0, its 8 nearest Pr (at first 3.57 Å away) move by under 0.05 Å on average, its 8 nearest O (at first 3.86 Å away) move by under 0.05 Å on average, and its 4 nearest Te (at first 4.10 Å away) move about 0.1 Å inwards.", "No run was made at a negative charge, since the search stops where PBEsol shows no level of the defect's own for more electrons, so such a state isn't ruled out.", "The remaining notes are on the crystal's structure and ground state.", "The ground state's band edges weren't searched for again with spin–orbit coupling, so its gap with that may be too wide."]}, "run_times": {"this_property": ["Our DFT code, r²SCAN DFPT permittivity and Born charges with their ground state (5 atoms, 147 k-points, 256-point k-mesh for the field's response in a reduced basis, 1,872-point k-mesh for the sum of the electric susceptibility): 1.8 min on 4 vCPUs (AMD EPYC 9R45).", "Our DFT code, RPA@r²SCAN dielectric matrix at one q-point with its ground state (5 atoms, 9 k-points, 984 empty bands, 150 eV screening cutoff): 9 s on 16 vCPUs (Intel Xeon).", "Our DFT code, DD-RSH-CAM single point (5 atoms, 147 k-points): 14 s on 16 vCPUs (AMD EPYC).", "Our DFT code, DD-RSH-CAM's screened stand-in single point with band energies (5 atoms, 147 k-points, bands at 4 k-points): 42 s on 16 vCPUs (AMD EPYC).", "Our DFT code, r²SCAN single point (5 atoms, 100 k-points): 9 s on 4 vCPUs (Intel Xeon).", "Our DFT code, HSE06 single point with band energies (5 atoms, 147 k-points, bands at 4 k-points): 44 s on 16 vCPUs (AMD EPYC).", "Our DFT code, r²SCAN single point with band energies (5 atoms, 147 k-points, bands at 4 k-points): 11 s on 4 vCPUs (Intel Xeon).", "Our DFT code, r²SCAN DFPT Γ-point phonons, permittivity and Born charges with their ground state (5 atoms, 147 k-points, 256-point k-mesh for the field's response in a reduced basis, 1,872-point k-mesh for the sum of the electric susceptibility): 3.2 min on 4 vCPUs (Intel Xeon).", "pydefect, finite-size charge corrections, 9 runs: 2 to 4 s each on 4 vCPUs, summing to 26 s.", "Its runs, timed or not, include those on the perfect crystal, and the semilocal search for the defect's structures."]}}